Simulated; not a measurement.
{"formula": "Ba2Sr3Mg4", "space_group": "P-3m1", "property": "relaxed structure and formation energy", "method": {"name": "r²SCAN", "program": "dft", "known_error": "On alloys and other crystals with few anions or none in our tests, it missed measured formation enthalpies by 0.05 eV per atom and volumes by 1.5% on average. Its competing phases and elements may have used any of our builds. Put on one zero, their energies agreed within 0.13 meV per atom in nine of ten, but about one magnetic run in fifty ended in another state."}, "notes": ["A learned potential took the relaxation's first steps, and DFT finished it. No distortion of lower symmetry was looked for, except any that an order of spins or orbitals brings, so the crystal may be unstable against one.", "The hull is built from a list of measured and predicted phases of these elements, in the same method. Most of those were relaxed by a learned potential and then loosely by DFT, which in a few left the potential's cell as it was.", "The states at the Fermi level are averaged over about 0.1 eV.", "A label such as Sr1 counts that element's sites, in the structure's order.", "The formation energy is relative to bcc Ba, fcc Sr (ferromagnetic in r²SCAN, unlike the real metal; the moments lower that metal by about 8 meV per Sr atom) and hcp Mg.", "Our list of phases has no other structure of this formula, so none was compared."], "caution": "Some of these results are doubtful; see the notes after them.", "structure": {"cell": {"a": 6.134, "c": 11.464}, "sites": [["Ba", "2d", "1/3", "2/3", 0.2113], ["Sr", "1a", 0, 0, 0], ["Sr", "2d", "1/3", "2/3", 0.5843], ["Mg", "2c", 0, 0, 0.3616], ["Mg", "2d", "1/3", "2/3", 0.9029]], "relaxed_in": "r²SCAN", "before_relaxation": {"source": "a calculated one from the Alexandria database", "space_group": "P-3m1", "cell": {"a": 6.112, "c": 11.414}, "sites": [["Ba", "2d", "1/3", "2/3", 0.212], ["Sr", "1a", 0, 0, 0], ["Sr", "2d", "1/3", "2/3", 0.5838], ["Mg", "2c", 0, 0, 0.3574], ["Mg", "2d", "1/3", "2/3", 0.9015]]}}, "values": {"formation_energy_eV_per_atom": -0.011, "energy_above_hull_meV_per_atom": 69, "cohesive_energy_eV_per_atom": 1.82, "band_gap_eV": 0.0, "states_at_fermi_level_per_eV_per_atom": 0.97, "unenhanced_sommerfeld_coefficient_mJ_per_K2_per_mol_of_atoms": 2.28, "density_g_per_cm3": 2.82, "volume_Å3_per_atom": 41.5, "magnetic_order": "ferromagnetic", "kind_of_order_is_decided_in_this_method": false, "net_moment_μB_per_formula_unit": 0.77, "dimensions_of_bonding": 3, "is_polar": false, "nearest_neighbours_Å": {"Mg–Mg": 3.17, "Ba–Mg": 3.54, "Sr–Mg": 3.6}, "neighbours": {"Ba": "7 Mg (1 at 3.54, 3 at 3.78 and 3 at 3.94 Å) and 7 Sr (3 at 4.25, 1 at 4.28 and 3 at 4.29 Å)", "Sr1": "8 Mg (6 at 3.71 and 2 at 4.15 Å) and 6 Ba at 4.29 Å", "Sr2": "4 Mg (3 at 3.60 and 1 at 3.65 Å), 3 Sr at 4.03 Å and 4 Ba (3 at 4.25 and 1 at 4.28 Å)", "Mg1": "1 Mg at 3.17 Å, 4 Sr (3 at 3.60 and 1 at 4.15 Å) and 3 Ba at 3.94 Å", "Mg2": "4 Ba (1 at 3.54 and 3 at 3.78 Å) and 4 Sr (1 at 3.65 and 3 at 3.71 Å)"}, "lowest_mixture_of_other_formulas": [{"formula": "SrMg2", "space_group": "P6_3/mmc", "share_of_atoms": 0.667, "formation_energy_eV_per_atom": -0.111, "structure_is_from": "the Materials Project"}, {"formula": "Ba13Sr2", "space_group": "P-1", "share_of_atoms": 0.251, "formation_energy_eV_per_atom": -0.022, "structure_is_from": "Alexandria"}, {"formula": "BaSr17", "space_group": "C2/m", "share_of_atoms": 0.082, "formation_energy_eV_per_atom": -0.006, "structure_is_by_analogy": true}], "energy_above_that_mixture_meV_per_atom": 69}, "notes_on_the_results": {"notes": ["The magnetic order is undecided, since a rougher run with opposed spins, which are slight within the atomic spheres, ended near or below parallel spins and wasn't followed up. DFT often gives a metal weak moments that the real one lacks, so this one's may not be real."]}, "run_times": {"relaxation_and_ground_state": ["The learned potential PET-MAD, first guess at the structure, which DFT may not use (9 atoms): 11 s on 4 vCPUs (AMD EPYC).", "r²SCAN single point, 6 runs (9 atoms): from 8 s (108 k-points, light settings) to 44 s (108 k-points, spin-polarised, light settings) on 4 vCPUs (AMD EPYC), summing to 2.3 min.", "r²SCAN single point, 3 runs (18 atoms, spin-polarised, light settings): from 13 s (72 k-points) to 29 s (54 k-points) on 16 vCPUs (AMD EPYC), summing to 67 s.", "r²SCAN relaxation, 5 runs (9 atoms): from 10 s (144 k-points, 5 steps) to 24 s (288 k-points, spin-polarised, 3 steps) on 16 vCPUs (AMD EPYC), summing to 81 s.", "r²SCAN single point with band energies (9 atoms, 288 k-points, bands at 110 k-points, spin-polarised): 26 s on 16 vCPUs (AMD EPYC).", "Together these used 56 vCPU-minutes."]}}